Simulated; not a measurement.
{"formula": "V6O7F5", "space_group": "P1", "property": "refractive index and optical absorption", "method": {"name": "r²SCAN+U by independent particles, moved to HSE06's gap, without excitons, local fields, phonons or spin–orbit coupling", "program": "dft", "known_error": "We have no test on magnets, and in our tests on 54 other crystals with direct gaps over 1.2 eV, it missed the refractive index measured below the gap by 3% on average."}, "notes": ["HSE06 can hold up moments and open a false gap in a compound that is really a metal, as many with one d electron or a mixed valence are.", "The onsets share the error of HSE06's gap. In our tests on seven magnetic oxides of Ti or V, HSE06's gap was 0.9 to 2.2 eV wider than the measured one.", "Coordinates of k are in the reciprocal axes of the conventional cell.", "The remaining notes are on the crystal's structure and ground state.", "In our tests on oxides, the gap in r²SCAN with a U missed measured ones by 0.5 eV on average, and was about as often too wide as too narrow.", "r²SCAN+U can choose the wrong magnetic order, or give one to a crystal that really has none."], "caution": "Some of these results are doubtful; see the notes after them.", "structure": {"cell": {"a": 4.606, "b": 5.555, "c": 7.618, "alpha": 86, "beta": 89.38, "gamma": 89.14}, "sites": [["V", "1a", 0, 0, 0], ["V", "1a", 0.0125, 0.6447, 0.3278], ["V", "1a", 0.0542, 0.3204, 0.6691], ["V", "1a", 0.4595, 0.816, 0.6606], ["V", "1a", 0.5258, 0.1555, 0.3341], ["V", "1a", 0.5489, 0.4748, 0.9943], ["O", "1a", 0.2111, 0.3509, 0.4362], ["O", "1a", 0.2342, 0.0099, 0.7741], ["O", "1a", 0.3263, 0.848, 0.4384], ["O", "1a", 0.3289, 0.5261, 0.7664], ["O", "1a", 0.7134, 0.4455, 0.2274], ["O", "1a", 0.8268, 0.944, 0.2258], ["O", "1a", 0.8316, 0.2798, 0.8933], ["F", "1a", 0.2258, 0.6882, 0.0878], ["F", "1a", 0.321, 0.1884, 0.0985], ["F", "1a", 0.7271, 0.7806, 0.8865], ["F", "1a", 0.7241, 0.1099, 0.5721], ["F", "1a", 0.8141, 0.6227, 0.5717]], "relaxed_in": "r²SCAN+U (U = 1 eV on V)", "starting_structure": "a calculated one from the Materials Project"}, "values": {"refractive_index_at_long_wavelengths": 2.3, "electronic_permittivity": 5.3, "refractive_index_at_589_nm": 2.85, "refractive_index_at_589_nm_by_polarisation": {"at 31° from a": 2.29, "nearly perpendicular to the ac plane": 2.5, "at 33° from c": 3.58}, "birefringence_at_long_wavelengths": 0.373, "birefringence_at_589_nm": 1.288, "abbe_number": null, "onset_of_direct_absorption_at_1_per_μm_eV": 1.93, "onset_above_band_gap_eV": 0.23, "onset_of_direct_absorption_at_10_per_μm_eV": 2.01, "direct_absorption_at_589_nm_per_μm": 8.1, "efficiency_of_an_ideal_solar_cell_0.5_μm_thick_by_direct_absorption_percent": 20.6}, "ground_state": {"method": "r²SCAN+U", "program": "dft", "energy_above_hull_meV_per_atom": 34, "magnetic_order": "ferromagnetic"}, "notes_on_the_results": {"notes": ["Every transition is moved up by 1.23 eV, which makes the least direct gap 1.93 eV, as in HSE06. The band gap in HSE06 is 1.70 eV, and without phonons nothing is absorbed between the two.", "The transition across r²SCAN+U's least direct gap, at a point near k = (−0.11, 0.05, 0.36), is weak: its Kane energy 2|p|²/m is 0.05 eV, as a mean over polarisations. No transition at that point up to 3.0 eV higher has a mean Kane energy of 1 eV. But absorption is strong just above that gap, so the transition across the least direct gap doesn't describe the edge.", "The polarisations' onsets lie close together: their spread, from where one reaches 1 per μm to where all do, is 0.03 eV.", "Up to 9 eV, the mean ε₂, smoothed by 0.1 eV, has peaks of 4.3 at 2.8 eV and 3.3 at 6.0 eV.", "Light of 589 nm lies above the direct gap, so the index there is the real part of a complex one, which we haven't tested and which can change fast with the wavelength. The mean index doesn't rise from 656 nm to 486, where it is 2.84 and 2.40, so it has no Abbe number.", "Sunlight (AM1.5G) offers 22.5 mA/cm² above the band gap of 1.70 eV, of which a film 500 nm thick on a mirror, with no reflection at its front, absorbs 16.1 by direct transitions. With only the radiative loss of a perfect absorber with that gap, a film's efficiency would be 20.6%. That is as uncertain as the absorption near the edge.", "The shift exceeds the gap that it corrects, so the strength of the absorption near the edge is uncertain. Where that absorption is strong, the index is uncertain too, even at long wavelengths. In a magnet one shift for all transitions is crude, and those within an ion's own shell, which colour many such crystals, are missing.", "The remaining notes are on the crystal's structure and ground state.", "Another structure of this formula, one from the Materials Project in space group Pm, lies 8 meV per atom below the crystal."]}, "run_times": {"this_property": ["HSE06 single point with band energies (18 atoms, 40 k-points, bands at 7 k-points, spin-polarised): 67 s on 16 vCPUs (AMD EPYC).", "r²SCAN+U single point with independent-particle optics (18 atoms, 256 k-points, 160 bands, k·p interpolation between the k-points, spin-polarised): 94 s on 16 vCPUs (AMD EPYC).", "r²SCAN+U single point with independent-particle optics (18 atoms, 256 k-points, 1 k-point for the optics, 53 empty bands, spin-polarised): 5.0 min on 16 vCPUs (Intel Xeon).", "Together these used 2.0 vCPU-hours."]}}